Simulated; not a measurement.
{"material": "amorphous Zr₈₆Bi₉Ti₅ oxide", "nominal_atomic_percent": {"Bi": 3.05, "O": 66.16, "Ti": 1.69, "Zr": 29.1}, "how_its_cells_were_made": "The learned potential PET-MAD-S 1.6 cooled 6 melts of about 100 atoms (starting temperature 3400 to 4100 K) at 78 to 230 K/ps, with its pressure corrected to DFT's, to 45% of their starting temperature, and then to 300 K in a few ps. VASP, in r²SCAN+rVV10 without spin, then relaxed each glass's atoms and volume at 0 K. Springs kept the hot anions from pairing. So fast a quench leaves more disorder than a real glass has, and the composition may really crystallise or unmix.", "cell": "Number 4 of 6. One cell's values scatter about the glass's.", "atoms_in_the_cell": {"Bi": 2, "O": 67, "Ti": 2, "Zr": 30}, "structure": {"method": "A learned potential's quench, last relaxed in r²SCAN+rVV10 by our DFT code.", "cubic_cell_side_angstrom": 10.901, "positions_angstrom": {"Bi": [[3.08, 0.03, 3.12], [9.28, 5.99, 1.66]], "O": [[7.44, 6.81, 2.93], [9.49, 9.81, 0.06], [8.7, 4.49, 3.05], [5.47, 10.85, 4.41], [2.66, 9.17, 0.44], [1.89, 6.97, 2.06], [7.92, 2.19, 10.82], [8.49, 9.28, 5.96], [3.54, 8.16, 4.09], [4.88, 5.92, 3.77], [10.11, 2.86, 9.56], [3.93, 5.65, 10.27], [9.91, 1.78, 1.54], [0.64, 0.86, 10.24], [2.63, 1.33, 8.58], [6.07, 4.55, 9.3], [3.12, 3.87, 5.3], [0.86, 9.78, 3.72], [6.18, 3.71, 3.26], [10.2, 0.67, 5.06], [8.46, 1.81, 3.59], [1.17, 1.26, 2.84], [5.11, 9.7, 1.92], [2.22, 9.43, 8.63], [4.52, 3.67, 1.17], [4.5, 10.39, 9.82], [4.83, 7.94, 9.67], [9.5, 5.47, 9.51], [0.15, 10.85, 7.51], [2.04, 6.21, 5.09], [5.25, 2.47, 5.79], [2.95, 0.21, 5.35], [8.08, 4.59, 7.62], [7.47, 3.59, 5.42], [4.9, 8.45, 6.39], [7.05, 8.01, 0.24], [4.21, 1.95, 3.22], [10.79, 4.41, 0.9], [1.46, 2.07, 6.35], [8.53, 0.19, 8.89], [3.04, 1.16, 0.95], [3.0, 7.19, 7.49], [6.53, 8.45, 4.46], [4.84, 0.19, 7.34], [10.31, 7.17, 3.58], [6.83, 10.42, 10.64], [1.3, 6.71, 9.85], [5.64, 5.56, 6.12], [4.17, 3.45, 7.87], [6.71, 9.63, 8.09], [2.02, 3.48, 10.54], [8.96, 9.7, 3.04], [1.03, 8.63, 6.02], [5.08, 1.96, 10.26], [1.22, 3.96, 8.09], [9.81, 8.24, 8.41], [7.39, 7.04, 8.85], [4.84, 7.21, 1.14], [6.45, 1.52, 2.01], [7.48, 0.82, 5.89], [9.68, 2.13, 7.11], [0.1, 6.13, 7.19], [7.65, 4.78, 0.52], [6.99, 2.34, 8.29], [8.32, 6.45, 5.57], [10.73, 4.02, 4.97], [2.17, 3.94, 2.56]], "Ti": [[4.82, 1.93, 1.22], [5.49, 9.23, 0.22]], "Zr": [[9.52, 0.83, 10.6], [0.44, 4.84, 9.81], [8.16, 3.81, 9.54], [5.24, 7.93, 2.99], [4.16, 9.02, 8.15], [6.34, 1.71, 4.25], [2.48, 10.86, 10.22], [3.96, 6.77, 5.73], [6.95, 5.33, 4.32], [0.63, 1.95, 8.27], [3.97, 3.71, 9.87], [6.01, 6.33, 10.32], [6.13, 3.83, 7.15], [0.96, 7.85, 7.93], [8.59, 8.13, 4.24], [7.91, 2.96, 1.84], [9.28, 2.77, 5.28], [10.13, 0.32, 3.07], [3.52, 1.81, 6.68], [6.33, 9.88, 5.93], [1.32, 4.5, 6.09], [1.14, 2.79, 1.4], [8.9, 6.41, 7.56], [2.79, 7.2, 0.35], [1.32, 7.69, 3.86], [3.93, 4.0, 3.42], [6.21, 0.64, 9.0], [9.06, 0.09, 6.95], [1.07, 10.64, 5.69], [8.18, 8.94, 9.63]]}}, "density": {"method": "The volume that VASP's r²SCAN+rVV10 gave after the learned potential's quench.", "known_error": "It was 4% from the measured density (root mean square) in 45 oxide glasses and dense films.", "g_per_cm3": 5.54}, "thermal_conductivity": {"method": "Calculated by the harmonic theory of Allen and Feldman, in r²SCAN+rVV10 without spin, by our plane-wave PAW DFT code. That relaxed the cell's atoms again at its volume, to 0.003 eV/Å, and found its force constants by perturbation theory, at 500 eV and Γ. They were interpolated to 4×4×4 wavevectors, with the long-ranged forces of the Born charges. A mode's diffusivity sums its couplings to the others by the heat flux, and we gave that sum's delta function a Gaussian's standard deviation of 1.1 meV, which is four spacings of the lower half of the modes. The modes have Bose–Einstein statistics, and the structure is frozen at every temperature. Anharmonicity, the long free paths of sound waves, any electrons' heat and a film's interfaces are left out.", "known_error": "It usually reads low, and it failed its check on films. For about 55 bulk oxide glasses at room temperature, it gave a median 0.8 of the measured value, and 0.65 to 1.1 for eight in ten. About a quarter of those were measured as diffusivities, which we multiplied by our own heat capacities. For 19 oxide and nitride films the median was 0.8 too, but that range was 0.5 to 1.6, and it predicted the changes between one laboratory's films no better than assuming none. In–Zn and In–Ga–Zn oxides read 0.45 to 0.75, and no oxide of Hf or Zr could be checked. Other temperatures are nearly unchecked, and the cold values can be much lower still, as Si₃N₄'s was at 100 K.", "cautions": ["Some of these results are doubtful; see the notes after them."], "at_300_k_w_per_m_k": 0.958, "along_x_y_and_z_at_300_k_w_per_m_k": [0.995, 0.909, 0.969], "by_temperature_w_per_m_k": {"100 K": 0.459, "150 K": 0.655, "200 K": 0.794, "250 K": 0.89, "300 K": 0.958, "400 K": 1.04, "500 K": 1.08, "600 K": 1.11}, "notes_on_the_results": {"cautions": ["In this cell, some interpolated modes away from Γ are imaginary, and are left out."]}}, "dielectric_response": {"method": "Perturbation theory in r²SCAN+rVV10 by our DFT code, on a shifted 2×2×2 mesh, with the ions' part from the harmonic modes at Γ. One soft mode can dominate that part in a cell.", "known_error": "These weren't themselves checked against measurements. In 356 oxide cells both constants were a median 2% above those of a method in VASP, whose static constant erred by about 25% against measured oxides. That one was 1.6 to 1.8 times too high for five of nine films with much La or Zr, and only 0.4 to 0.6 of the four highest measured constants, those of Nb₂O₅, SrTa₂O₆, LaLuO₃ and a bismuth borate.", "electronic_dielectric_constant": 4.73, "static_dielectric_constant": 28.0, "mean_born_charges_e": {"Bi": 4.54, "O": -2.59, "Ti": 4.31, "Zr": 5.19}}, "notes_on_the_results": {"remarks": ["2 of the 6 melts showed Bragg peaks at first, and ended amorphous only when cooled again, faster."]}, "run_times": ["r²SCAN+rVV10 relaxation, perturbation theory with a field and Allen–Feldman sums in our DFT code (101 atoms): 530 s on 16 vCPUs (AMD EPYC)."]}